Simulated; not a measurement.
{"formula": "Fe3Ni4", "space_group": "I4/mmm", "property": "optical response and colour of a metal", "method": {"name": "r²SCAN", "program": "dft", "known_error": "In our tests on 21 metals, its reflectance near 633 nm missed the measured one by 4 percentage points in the median, but by 19 to 28 in copper, TiN and AuAl₂, and in an earlier test by 38 in VN."}, "notes": ["The spectrum is that of independent particles, without local fields or spin–orbit coupling. The free electrons' damping isn't calculated, but taken as 0.1 eV. The transitions between bands are smeared by 0.1 eV, and their lifetimes, which would smooth peaks and dips, are left out.", "A reflectance is a flat surface's at normal incidence, and the colour is that of its mirror reflection in daylight. They and ε are means over polarisations. The film is free-standing and has that mean ε, and the sunlight is AM1.5G. The sphere is far smaller than the wavelength, and a value for a range is a mean over photon energy.", "These are the figures of the magnetic order that is given, and can change much with that order. The plasma energy and colour can be far off if the moments are false.", "The lowest plasmon is taken as the first energy at which ε₁ rises through zero with an ε₂ under 2, or under 5 if that zero is sharp.", "The remaining notes are on the crystal's structure and ground state.", "r²SCAN puts the magnetic metals Cr, Fe and Co too low in energy beside many of their compounds, so one that has been made can seem unstable, most of all where that element is among its competing phases.", "r²SCAN can give a metal moments that are too large, or that the real one lacks, and can choose the wrong order."], "values": {"unscreened_plasma_energy_of_free_electrons_eV": 6.14, "least_unscreened_plasma_energy_over_polarisations_eV": 5.89, "polarisation_of_plasmon_and_onset": "none, as they are those of the mean ε", "lowest_plasmon_eV": null, "interband_onset_eV": null, "reflectance_percent": {"450 nm": 57, "550 nm": 61, "633 nm": 63, "650 nm": 63}, "permittivity_at_633_nm": {"ε1": -7.3, "ε2": 26}, "interband_ε2": {"0.5 eV": 24, "0.75 eV": 26, "1 eV": 30, "1.25 eV": 35, "1.5 eV": 28, "2 eV": 25, "3 eV": 15, "5 eV": 5.7}, "plasmonic_quality_−ε1/ε2_at_633_nm": 0.28, "colour_CIELAB": {"L*": 83, "a*": 0, "b*": 4, "C*": 4}, "sunlight_absorbed_by_an_opaque_piece_percent": 35, "daylight_through_a_10_nm_film_percent": 20, "width_of_hyperbolic_range_eV": 0.0, "absorption_of_a_small_sphere_in_water_um2_per_um3": {"400 to 700 nm": 14, "700 to 1350 nm": 4.4}, "mean_interband_ε2_from_800_to_2500_nm": 29}, "structure": {"cell": {"a": 2.864, "c": 19.102}, "sites": [["Fe", "2a", 0, 0, 0], ["Fe", "4e", 0, 0, 0.2892], ["Ni", "4e", 0, 0, 0.1429], ["Ni", "4e", 0, 0, 0.4316]], "relaxed_in": "r²SCAN", "starting_structure": "a calculated one from the Alexandria database"}, "ground_state": {"method": "r²SCAN", "program": "dft", "energy_above_hull_meV_per_atom": 84, "magnetic_order": "ferromagnetic"}, "notes_on_the_results": {"notes": ["The free electrons' plasma energy is 6.14 eV (6.3 across c and 5.9 along c). The mean ε₁ first rises through zero at 6.68 eV, but with an ε₂ of 3.1 that is too damped to count as a plasmon. With such a loss a zero counts only if its width is under a fifth of its energy, and this one's width is 1.36 eV. The mean ε has no plasmon up to 24 eV. By axis, the lowest plasmons are: 6.73 eV across c and 6.60 eV (a zero at 1.36 eV is too damped) along c.", "Up to 8 eV, the mean ε₂ of the transitions between bands has local peaks of 36 at 1.2 eV and 5.4 at 7.2 eV. It is already over 1 at 0.3 eV, the lowest energy that is looked at, so no onset is given.", "At 633 nm, depending on the polarisation, it reflects 62% across c and 66% along c, a contrast of 4 points.", "The absorption of a small sphere of it in water has no strong, clear peak between 0.5 and 5 eV, but rises to 93 μm² per μm³ by 5 eV. The sphere's plasmon needs ε₁ near −3.5 and a small ε₂.", "From 1.36 eV to 1.76 eV, ε₁ is negative for one polarisation and positive for another, and that is the widest of several such stretches. But to count as hyperbolic it has to be larger in size than ε₂ in both, and no such range is 0.05 eV wide. Within that stretch it comes nearest at 1.60 eV, where ε is −11 + 25i across c and 2.5 + 30i along c.", "The remaining notes are on the crystal's structure and ground state.", "Another structure of this formula, one from Alexandria in space group Immm, lies 62 meV per atom below the crystal."]}, "run_times": {"this_property": ["r²SCAN single point with independent-particle optics (7 atoms, 1,152 k-points, 131 bands, k·p interpolation between the k-points, spin-polarised): 4.8 min on 4 vCPUs (AMD EPYC)."]}}